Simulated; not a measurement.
{"material": "amorphous Al₄₀Hf₃₁Nb₂₉ oxide", "family": "amorphous high-κ oxides", "design": {"base": "Hf", "second": "Nb", "second_percent": 29, "third": "Al", "third_percent": 40, "fourth": null, "fourth_percent": 0, "nitrogen": 0}, "nominal_atomic_percent": {"Al": 13.58, "Hf": 10.53, "Nb": 9.85, "O": 66.04}, "method": "One cell of this glass, which learned potentials quenched from the melt and DFT then relaxed. One cell's values scatter about the glass's. Springs kept the hot anions from pairing. So fast a quench leaves more disorder than a real glass has, and the composition may really crystallise or unmix. VASP then calculated the cells in r²SCAN+rVV10 at one k-point, without spin. A learned potential proposes how the ions follow a strain or a field, and directions in which it slides are pinned. That can leave one cell's modulus a fifth too high. The moduli are Voigt's averages, an upper bound. Neighbours are counted within 1.32 times the cation's usual distance to its three nearest anions, and their means are over the cations. The mean bond length averages each kind of bond's median. The formation energy is from the elements' crystals and molecules, with no correction. The electrons' responses are plain r²SCAN's. The spectrum is of independent electrons on a finer mesh, with the empty bands raised by HSE06's shift. Tauc's line is fitted where α is 30,000 to 200,000 per cm, and no gap is given where it ends well below the cells' lowest transitions. The index is at 633 nm, from ε∞ in a finite field, with that spectrum's dispersion.", "check_against_measurements": {"summary": "Against measurements on dense films and bulk glasses of oxides and oxynitrides, this method's mean error, and its root-mean-square error in a change, were: density 1% low and 5% (45 cases); Young's modulus 18% low and 21% (29 cases); index 1% high and 3% (34 cases); dielectric constant κ 3% low and 37% (76 cases); Tauc gap 13% low and 23% (31 cases, and 1 with no value). Over amorphous materials of all sorts, they were 1% high and 2% for 50 bond lengths, and 1% high and 13% for 53 coordination numbers. No formation energy or thermal conductivity was compared.", "properties": {"density": {"bar": "met", "least_change_taken_as_resolved": "12%"}, "Young's modulus": {"bar": "missed, with an error in a change of 21% (23% among films), against a bar of 11% and 64% for predicting no change", "least_change_taken_as_resolved": "26%"}, "refractive index": {"bar": "missed, with an error in a change of 4.1% among films, against a bar of 3.5% and 19% for predicting no change", "least_change_taken_as_resolved": "7%"}, "dielectric constant κ": {"bar": "missed, with an error in a change of 37% (45% among films), against a bar of 15% and 90% for predicting no change", "least_change_taken_as_resolved": "57%"}, "Tauc gap": {"bar": "missed, with an error in a change of 23%, against a bar of 9% and 39% for predicting no change", "least_change_taken_as_resolved": "26%"}, "mean bond length": {"bar": "missed, with an error in a change of 2.7% among films, against a bar of 2% and 22% for predicting no change", "least_change_taken_as_resolved": "4%"}, "mean coordination number": {"bar": "missed, with an error in a change of 13% (15% among films), against a bar of 10% and 69% for predicting no change", "least_change_taken_as_resolved": "17%"}}}, "atoms_in_the_cell": {"Al": 14, "Hf": 11, "Nb": 10, "O": 68}, "density_g_per_cm3": 5.814, "youngs_modulus_gpa": 98.797, "mean_coordination": 5.6, "mean_bond_length_angstrom": 1.986, "formation_energy_ev_per_atom": -3.24, "static_dielectric_constant": 14.047, "refractive_index": 1.995, "tauc_gap_ev": 4.747, "bulk_modulus_gpa": 91.72, "shear_modulus_gpa": 37.41, "electronic_dielectric_constant": 3.845, "hse06_gap_between_levels_at_gamma_ev": 4.28, "failures": [], "structure_from_the_learned_potential": {"cubic_cell_side_angstrom": 10.75, "positions_angstrom": {"Al": [[10.152, 9.941, 3.916], [10.166, 8.718, 1.615], [1.861, 6.461, 5.914], [0.312, 1.198, 7.04], [7.917, 9.322, 6.029], [9.873, 1.609, 1.922], [5.081, 0.125, 5.781], [2.985, 1.354, 7.594], [2.539, 8.9, 0.891], [7.57, 0.318, 3.628], [8.717, 7.47, 7.687], [6.974, 5.395, 2.818], [6.548, 9.79, 8.253], [1.767, 4.845, 3.65]], "Hf": [[6.626, 5.178, 6.191], [4.549, 3.543, 3.319], [7.315, 2.873, 1.317], [9.115, 3.209, 6.562], [5.78, 2.46, 8.126], [2.076, 1.515, 4.1], [1.065, 0.283, 10.279], [1.382, 3.371, 0.946], [4.793, 10.229, 3.112], [9.749, 6.603, 4.604], [3.941, 5.839, 0.9]], "Nb": [[3.627, 4.877, 8.605], [10.27, 5.032, 8.763], [4.385, 1.294, 0.622], [6.881, 9.186, 0.985], [3.465, 8.498, 8.488], [1.776, 9.547, 5.954], [4.764, 6.671, 4.491], [7.064, 5.165, 9.644], [9.649, 5.44, 1.218], [8.625, 0.532, 9.363]], "O": [[5.235, 8.728, 8.68], [6.222, 9.686, 6.402], [3.069, 10.195, 7.435], [2.828, 7.298, 1.355], [8.676, 5.021, 5.691], [2.767, 7.899, 6.733], [0.32, 10.126, 6.881], [0.757, 2.082, 2.702], [8.618, 4.179, 8.449], [8.681, 10.364, 4.864], [9.537, 1.597, 8.048], [4.606, 8.337, 3.735], [5.909, 0.366, 1.418], [2.987, 4.364, 2.139], [4.649, 1.384, 6.842], [10.579, 6.99, 1.145], [5.056, 4.484, 5.035], [6.872, 9.549, 2.952], [5.181, 6.779, 6.257], [10.078, 10.193, 9.699], [8.282, 1.37, 0.175], [6.005, 0.693, 4.383], [5.662, 7.903, 0.884], [3.21, 6.815, 9.238], [2.879, 4.488, 10.374], [4.848, 1.154, 9.632], [1.063, 10.358, 4.274], [1.442, 1.217, 8.544], [10.022, 8.263, 3.394], [0.15, 3.914, 7.473], [10.285, 6.757, 7.998], [3.589, 2.981, 8.292], [2.528, 1.667, 0.403], [8.793, 5.838, 2.94], [5.29, 5.654, 10.112], [5.11, 2.938, 1.194], [7.358, 6.38, 8.026], [1.929, 1.34, 6.139], [2.882, 6.148, 4.4], [7.137, 9.934, 9.96], [10.211, 1.928, 5.609], [8.633, 7.718, 5.895], [8.532, 8.437, 0.981], [0.785, 7.895, 5.481], [6.646, 3.652, 3.111], [5.533, 4.575, 7.957], [0.581, 4.764, 2.282], [6.741, 6.3, 4.346], [0.919, 9.494, 1.023], [8.237, 9.19, 7.816], [2.605, 9.456, 9.914], [7.342, 5.032, 1.027], [3.588, 10.432, 4.858], [7.058, 3.101, 6.59], [5.109, 5.633, 2.581], [6.759, 3.285, 9.893], [0.277, 4.576, 10.444], [8.847, 5.907, 10.155], [7.018, 0.797, 8.128], [0.607, 5.451, 4.944], [9.784, 10.546, 2.316], [9.292, 3.429, 1.441], [8.228, 1.656, 2.768], [2.498, 5.339, 7.228], [2.586, 3.42, 4.373], [3.847, 1.559, 3.029], [0.075, 1.776, 0.346], [3.585, 10.175, 1.503]]}}, "structure_relaxed_by_dft": {"cubic_cell_side_angstrom": 10.757, "positions_angstrom": {"Al": [[10.151, 9.949, 3.904], [10.16, 8.712, 1.612], [1.852, 6.466, 5.925], [0.315, 1.209, 7.052], [7.928, 9.337, 6.035], [9.867, 1.605, 1.906], [5.08, 0.127, 5.777], [2.988, 1.36, 7.603], [2.528, 8.905, 0.898], [7.565, 0.315, 3.626], [8.721, 7.474, 7.687], [6.985, 5.411, 2.82], [6.561, 9.808, 8.263], [1.774, 4.852, 3.65]], "Hf": [[6.631, 5.17, 6.186], [4.553, 3.545, 3.309], [7.33, 2.894, 1.322], [9.129, 3.215, 6.547], [5.788, 2.467, 8.131], [2.071, 1.517, 4.101], [1.069, 0.279, 10.294], [1.383, 3.371, 0.953], [4.789, 10.22, 3.108], [9.76, 6.617, 4.616], [3.955, 5.865, 0.89]], "Nb": [[3.628, 4.883, 8.603], [10.295, 5.015, 8.765], [4.379, 1.299, 0.637], [6.877, 9.183, 0.979], [3.468, 8.507, 8.496], [1.78, 9.561, 5.957], [4.761, 6.665, 4.497], [7.094, 5.167, 9.645], [9.662, 5.443, 1.232], [8.637, 0.551, 9.38]], "O": [[5.236, 8.765, 8.682], [6.237, 9.717, 6.408], [3.071, 10.204, 7.442], [2.817, 7.304, 1.367], [8.686, 5.031, 5.69], [2.758, 7.906, 6.752], [0.326, 10.142, 6.886], [0.756, 2.07, 2.688], [8.632, 4.178, 8.435], [8.682, 10.367, 4.854], [9.541, 1.601, 8.042], [4.608, 8.343, 3.765], [5.895, 0.334, 1.398], [2.999, 4.385, 2.139], [4.656, 1.378, 6.855], [10.601, 6.99, 1.158], [5.056, 4.478, 5.036], [6.873, 9.554, 2.945], [5.184, 6.765, 6.268], [10.082, 10.209, 9.704], [8.296, 1.383, 0.198], [5.996, 0.69, 4.373], [5.615, 7.932, 0.891], [3.277, 6.812, 9.268], [2.896, 4.493, 10.381], [4.831, 1.171, 9.646], [1.049, 10.37, 4.275], [1.445, 1.215, 8.554], [10.023, 8.267, 3.393], [0.163, 3.886, 7.472], [10.282, 6.736, 7.986], [3.578, 2.988, 8.287], [2.522, 1.666, 0.405], [8.805, 5.844, 2.952], [5.34, 5.649, 10.15], [5.122, 2.947, 1.195], [7.364, 6.384, 8.035], [1.935, 1.346, 6.145], [2.879, 6.147, 4.415], [7.165, 9.941, 9.971], [10.229, 1.92, 5.602], [8.635, 7.73, 5.899], [8.522, 8.406, 0.988], [0.784, 7.902, 5.479], [6.659, 3.67, 3.113], [5.536, 4.58, 7.964], [0.582, 4.76, 2.291], [6.748, 6.297, 4.357], [0.905, 9.498, 1.022], [8.242, 9.199, 7.821], [2.603, 9.458, 9.926], [7.371, 5.055, 1.033], [3.578, 10.448, 4.861], [7.068, 3.106, 6.599], [5.121, 5.647, 2.582], [6.787, 3.285, 9.889], [0.278, 4.555, 10.461], [8.882, 5.895, 10.152], [7.021, 0.81, 8.155], [0.609, 5.452, 4.946], [9.766, 10.547, 2.302], [9.306, 3.43, 1.449], [8.216, 1.654, 2.76], [2.469, 5.356, 7.258], [2.592, 3.418, 4.363], [3.848, 1.557, 3.014], [0.069, 1.776, 0.334], [3.558, 10.185, 1.519]]}}, "run_times": ["melt and quench on the learned potential PET-MAD-S 1.6, 6 runs (100 to 103 atoms): 3,661 to 7,045 s each on 4 vCPUs (AMD EPYC, Intel Xeon).", "r²SCAN+rVV10 relaxation in VASP, 6 runs (100 to 103 atoms): 209 to 573 s each on 16 vCPUs (AMD EPYC, Intel Xeon).", "r²SCAN response to a field in VASP, 4 runs (100 to 103 atoms): 958 to 2,873 s each on 16 vCPUs (AMD EPYC, Intel Xeon).", "r²SCAN+rVV10 force constants in VASP, 4 runs (100 to 103 atoms): 583 to 881 s each on 16 vCPUs (AMD EPYC).", "r²SCAN+rVV10 elastic constants in VASP, 6 runs (100 to 103 atoms): 760 to 1,417 s each on 16 vCPUs (AMD EPYC, Intel Xeon).", "HSE06 levels in VASP, 4 runs (100 to 103 atoms): 163 to 279 s each on 16 vCPUs (AMD EPYC, Intel Xeon).", "r²SCAN optical spectrum in VASP, 4 runs (100 to 103 atoms): 487 to 1,029 s each on 16 vCPUs (AMD EPYC)."]}